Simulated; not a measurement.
{"formula": "SrFe2As2", "space_group": "I4/mmm", "property": "the optical frequencies, with the atoms that move in each", "method": {"name": "lattice dynamics at Γ, starting from the crystal as relaxed in RPBE", "program": "our DFT code", "run_in": "RPBE", "as_run": ["Our DFT code calculated the vibrations at Γ by perturbation theory in RPBE, for the relaxed crystal, in its magnetic order and averaged over that order's domains."], "in_general": "The harmonic frequencies at the zone centre of the primitive cell are calculated in the ground state's own method and magnetic order, for a metal or an insulator. They leave out the longitudinal shift, anharmonicity and the rest of the zone, so they can't show that a crystal is stable. Against 15 or more crystals' measurements, r²SCAN's and HSE06's highest frequency was typically 2 or 3% off, more if soft. Our DFT code gives the force constants, or VASP the forces on displaced atoms, from which our own scripts take them. The scripts impose the crystal's symmetry and the acoustic sum rule, and find the modes."}, "notes": ["Our DFT code calculated the vibrations at Γ by perturbation theory in RPBE, for the relaxed crystal, in its magnetic order and averaged over that order's domains."], "values": {"lowest_optical_vibration_at_Γ_in_cm⁻¹": 97, "highest_vibration_at_Γ_without_the_longitudinal_shift_in_cm⁻¹": 257}, "structure": {"cell": {"a": 4.006, "c": 12.413}, "sites": [["Sr", "2a", 0, 0, 0], ["Fe", "4d", 0, 0.5, 0.25], ["As", "4e", 0, 0, 0.3586]], "relaxed_in": "RPBE", "starting_structure": "a measured one from the Crystallography Open Database"}, "notes_on_the_results": {"notes": ["Optical vibrations at Γ in cm⁻¹, each with the element that has the largest share of its kinetic energy: 97 (×2, 75% Sr), 99 (75% Sr), 107 (×2, 69% As), 172 (100% As), 206 (100% Fe), 243 (×2, 54% Fe), 249 (59% Fe), 257 (×2, 69% Fe).", "Each element's frequency in cm⁻¹, if one of its atoms moved in every primitive cell, all in step, with the other atoms held, as a root mean square over sites and directions: Sr 85, Fe 202 and As 168. The root mean square of all the frequencies at Γ, with the three acoustic ones as zero, is 170 cm⁻¹."]}, "run_times": {"this_calculation": ["Our DFT code, RPBE DFPT Γ-point phonons with their ground state (10 atoms, 432 k-points, spin-polarised): 17 min on 16 vCPUs (AMD EPYC)."]}}